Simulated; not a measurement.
{"formula": "Sc6Cu2O", "space_group": "P2_1/c", "property": "core-level binding energy in X-ray photoemission", "of": {"line": "O 1s"}, "method": {"name": "HSE06 without the valence electrons' spin–orbit coupling, with a core electron lifted to the Fermi level on one atom in a supercell of 36 atoms, and the valence electrons relaxed (ΔSCF)", "program": "dft", "known_error": "In our tests without moments, this calculation in HSE06 missed 25 measured lines of B to Ti by 0.45 eV on average, mostly on the low side."}, "notes": ["The energies are the calculation's own, with no measured line to set their scale. In the supercell, the DFT code's search for a lower state of the electrons was off. Satellites, vibrations and surfaces are left out.", "The remaining notes are on the crystal's structure and ground state.", "r²SCAN binds monovalent Cu in oxides too weakly against divalent Cu and the metal, by about 0.1 eV for each Cu atom in our test against measurement. So it makes Cu₂O unstable against CuO and Cu, though the real one is stable.", "r²SCAN puts Cu's and Ag's filled d levels too high, so such a compound's gap is typically 0.6 to 1.1 eV too narrow, and can close."], "structure": {"cell": {"a": 6.027, "b": 6.212, "c": 10.577, "beta": 124.21}, "sites": [["Sc", "4e", 0.1384, 0.0175, 0.2461], ["Sc", "4e", 0.2701, 0.7194, 0.0552], ["Sc", "4e", 0.3363, 0.2174, 0.0548], ["Cu", "4e", 0.2745, 0.0421, 0.7518], ["O", "2a", 0, 0, 0]], "relaxed_in": "r²SCAN", "starting_structure": "a calculated one from the Alexandria database"}, "values": {"binding_energy_from_the_fermi_level_eV": 531.1, "counted_from": "the Fermi level"}, "ground_state": {"method": "r²SCAN", "program": "dft", "energy_above_hull_meV_per_atom": 20, "magnetic_order": "none"}, "notes_on_the_results": {"notes": ["The same calculation in plain r²SCAN gives 531.58 eV. Part of that difference is the core's own, and alike in all of the element's crystals."]}, "run_times": {"this_property": ["HSE06 single point (18 atoms, 72 k-points): 58 s on 16 vCPUs (AMD EPYC).", "HSE06 ΔSCF core-level binding energy from a ground state and a spin-polarised core-hole run (36 atoms, 36 k-points): 56 min on 32 vCPUs (Intel Xeon).", "r²SCAN single point (18 atoms, 72 k-points): 21 s on 4 vCPUs (AMD EPYC).", "r²SCAN ΔSCF core-level binding energy from a ground state and a spin-polarised core-hole run (36 atoms, 36 k-points): 2.2 min on 16 vCPUs (AMD EPYC).", "Together these used 31 vCPU-hours."]}}